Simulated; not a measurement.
{"formula": "AgIn5Te8", "space_group": "C2", "property": "Bader charges", "method": {"name": "r²SCAN+rVV10, with Bader's analysis of the density", "program": "our DFT code", "known_error": "In our tests on over 100 crystals, our DFT code's and VASP's mean charges of an element differed by 0.01 e in the median, and by about 0.3 e at most, in perchlorates, where our DFT code's match a calculation with all the electrons."}, "notes": ["Sites are numbered by element in the order of the structure's list, and are given only where an element's atoms differ by 0.05 e or more.", "A Bader charge is not an oxidation state: in a salt it's usually smaller, and in an alloy it also counts how the atoms share the space.", "Our own script averages the atoms' charges, and gives any maximum of the density on a bond between two like atoms of a non-metal or metalloid to those atoms.", "The values leave out spin–orbit coupling.", "The remaining notes are on the crystal's structure and ground state.", "r²SCAN+rVV10 puts Cu's and Ag's filled d levels too high, so such a compound's gap is typically 0.6 to 1.1 eV too narrow, and can close.", "With spin–orbit coupling a gap in r²SCAN+rVV10 is usually too narrow, so it needn't be nearer the real one than the gap without."], "structure": {"cell": {"a": 8.858, "b": 12.461, "c": 8.863, "beta": 90.23}, "sites": [["Ag", "2a", 0, 0, 0], ["In", "2a", 0, 0.4843, 0], ["In", "2b", 0, 0.0081, 0.5], ["In", "2b", 0, 0.4939, 0.5], ["In", "4c", 0.2369, 0.2458, 0.2454], ["Te", "4c", 0.0185, 0.6318, 0.2478], ["Te", "4c", 0.0333, 0.1346, 0.7537], ["Te", "4c", 0.2425, 0.8598, 0.0234], ["Te", "4c", 0.2445, 0.8602, 0.4747]], "relaxed_in": "r²SCAN+rVV10", "starting_structure": "a calculated one from the Materials Project"}, "values": {"mean_charges_e": {"Ag": 0.11, "In": 0.8, "Te": -0.51}, "charges_of_unlike_sites_e": {"Te1": -0.55, "Te2": -0.48, "Te3": -0.49, "Te4": -0.54}, "mean_basin_volumes_Å3": {"Ag": 25.2, "In": 24.7, "Te": 42.6}}, "ground_state": {"method": "r²SCAN+rVV10", "program": "our DFT code", "energy_above_hull_meV_per_atom": 0, "magnetic_order": "none"}, "run_times": {"this_property": ["Our DFT code, r²SCAN+rVV10 single point with Bader charges (14 atoms, 72 k-points): 22 s on 16 vCPUs (AMD EPYC)."]}}